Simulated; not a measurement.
{"formula": "K3Pm2SmTe6", "space_group": "C2/m", "property": "refractive index and optical absorption", "method": {"name": "r²SCAN+rVV10 by independent particles, moved to HSE06's gap, without excitons, local fields, phonons or spin–orbit coupling", "program": "our DFT code", "known_error": "We have no test with 4f electrons held in the core, and in our tests on 54 other crystals with direct gaps over 1.2 eV, it missed the refractive index measured below the gap by 3% on average."}, "notes": ["If p, d or f levels of Te form a band edge, spin–orbit coupling mixes them, which can brighten a weak or forbidden transition, though not one that parity forbids, and can shrink the spread between polarisations. The 4f electrons of Pm and Sm are held in the core, so every transition from or to them is missing, and the real crystal can absorb light below these onsets.", "The onsets share the error of HSE06's gap. In our tests on six semiconductors with 4f electrons in the core, HSE06's gap was narrower than the measured one, mostly an edge of absorption, by 0.35 eV on average and by up to 0.6.", "Coordinates of k are in the reciprocal axes of the conventional cell.", "The remaining notes are on the crystal's structure and ground state.", "Pm and Sm are calculated as trivalent, with their 4f electrons held in the core, so those moments and levels are left out. Their PAW files are pslibrary's, regenerated with an added f projector that was set by agreement with VASP.", "Sm's empty 4f level may really lie below the conduction band, and narrow the gap.", "The gap in r²SCAN+rVV10 is typically 20 to 30% too narrow, by our tests.", "With spin–orbit coupling a gap in r²SCAN+rVV10 is usually too narrow, so it needn't be nearer the real one than the gap without.", "The ground state's values with spin–orbit coupling are our DFT code's without it, plus the changes that VASP finds in r²SCAN, since our DFT code can't add it with our PAW files that hold 4f electrons in the core."], "caution": "Some of these results are doubtful; see the notes after them.", "structure": {"cell": {"a": 7.875, "b": 13.64, "c": 8.523, "beta": 107.94}, "sites": [["K", "2a", 0, 0, 0], ["K", "4g", 0, 0.3329, 0], ["Pm", "4h", 0, 0.1666, 0.5], ["Sm", "2d", 0, 0.5, 0.5], ["Te", "4i", 0.2404, 0, 0.7167], ["Te", "8j", 0.2381, 0.334, 0.7166]], "relaxed_in": "r²SCAN+rVV10", "starting_structure": "a calculated one from the Alexandria database"}, "values": {"refractive_index_at_long_wavelengths": 2.51, "electronic_permittivity": 6.31, "refractive_index_at_589_nm": 2.85, "refractive_index_at_589_nm_by_polarisation": {"perpendicular to the ab plane": 2.61, "along b": 2.96, "along a": 2.96}, "birefringence_at_long_wavelengths": 0.185, "birefringence_at_589_nm": 0.347, "abbe_number": null, "onset_of_direct_absorption_at_1_per_μm_eV": 2.69, "onset_above_band_gap_eV": 0.83, "onset_of_direct_absorption_at_10_per_μm_eV": 2.81, "direct_absorption_at_589_nm_per_μm": 0, "efficiency_of_an_ideal_solar_cell_0.5_μm_thick_by_direct_absorption_percent": 5.8}, "ground_state": {"method": "r²SCAN+rVV10", "program": "our DFT code", "energy_above_hull_meV_per_atom": 0, "magnetic_order_without_4f_moments": "none"}, "notes_on_the_results": {"notes": ["Every transition is moved up by 0.40 eV, which makes the least direct gap 2.46 eV, as in HSE06. The band gap in HSE06 is 1.86 eV, and without phonons nothing is absorbed between the two.", "The transition across r²SCAN+rVV10's least direct gap, at a point near k = (0, 0.84, 0), is forbidden or nearly so: its Kane energy 2|p|²/m is under 0.01 eV. The first transition at that point whose mean Kane energy is 1 eV or more lies 0.41 eV higher.", "Some polarisation reaches 1 per μm at 2.68 eV, and at 2.81 eV all of them do, a spread of 0.13 eV. The first polarisation lies along a and the last perpendicular to the ab plane, 90° apart.", "Up to 9 eV, the mean ε₂, smoothed by 0.1 eV, has peaks of 12 at 3.1 eV and 9.4 at 5.3 eV.", "The mean index rises by 0.4775 from 656 to 486 nm, for an Abbe number of 3.9, which doesn't count, since the crystal absorbs at or near those wavelengths.", "Sunlight (AM1.5G) offers 18.0 mA/cm² above the band gap of 1.86 eV, of which a film 500 nm thick on a mirror, with no reflection at its front, absorbs 4.2 by direct transitions. With only the radiative loss of a perfect absorber with that gap, a film's efficiency would be 5.8%. With so indirect a gap a real film also absorbs with a phonon's help, as silicon does, and could be far more efficient.", "Spin–orbit coupling, which is left out, narrows the least direct gap by an estimated 0.12 eV, and may move the onsets by as much.", "The remaining notes are on the crystal's structure and ground state.", "The ground state's band edges weren't searched for again with spin–orbit coupling, so its gap with that may be too wide."]}, "run_times": {"this_property": ["Our DFT code, HSE06 single point with band energies (12 atoms, 36 k-points, bands at 5 k-points): 2.7 min on 32 vCPUs (Intel Xeon).", "Our DFT code, r²SCAN+rVV10 single point with independent-particle optics (12 atoms, 36 k-points, 167 bands, k·p interpolation between the k-points): 3.4 min on 4 vCPUs (Intel Xeon).", "Our DFT code, r²SCAN+rVV10 single point with independent-particle optics (12 atoms, 36 k-points, 1 k-point for the optics, 40 empty bands): 73 s on 4 vCPUs (Intel Xeon).", "Together these used 1.7 vCPU-hours."]}}